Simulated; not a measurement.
{"formula": "InBr2Cl", "space_group": "Cm", "property": "effective masses", "method": {"name": "r²SCAN+rVV10 without spin–orbit coupling or phonons, as the bare bands' conductivity masses, averaged over each edge's carriers at 300 K", "program": "The DFT code and BoltzTraP2 26.3.1", "known_error": "In our tests against HSE06 with spin–orbit coupling, r²SCAN's mean masses were 8% off for the electrons of 12 semiconductors and 13% off for the holes of nine, which were mostly too light."}, "notes": ["The layers lie in the ab plane.", "A carrier's mass is the harmonic mean over directions.", "The distance to the next band is the least at one k-point, among the states within 0.1 eV of the edge.", "Spin–orbit coupling on its heavy atoms can change the masses markedly.", "Coordinates of k are in the reciprocal axes of the conventional cell.", "The remaining notes are on the crystal's structure and ground state.", "The gap of a halide in r²SCAN+rVV10 is typically 25 to 35% too narrow, by our tests."], "values": {"electron_mass_mₑ": 0.45, "electron_masses_by_direction_mₑ": {"at 7° from [101]": 0.39, "at 7° from [10−1]": 0.48, "along b": 0.51}, "electron_mass_within_layers_mₑ": 0.48, "electron_density_of_states_mass_mₑ": 0.43, "effective_density_of_conduction_states_at_300_K_per_cm3": 7.2e+18, "conduction_bottom_at": "Γ", "distance_to_the_next_conduction_band_eV": 0.52, "hole_mass_mₑ": 2.7, "hole_masses_by_direction_mₑ": {"along a": 1.3, "along b": 3.3, "normal to the ab plane": 20}, "hole_mass_within_layers_mₑ": 1.9, "hole_density_of_states_mass_mₑ": 5.9, "effective_density_of_valence_states_at_300_K_per_cm3": 3.6e+20, "valence_top_at": "zone-boundary point k = (0, 0, 0.5)", "distance_to_the_next_valence_band_eV": 0.0}, "structure": {"cell": {"a": 6.583, "b": 11.584, "c": 6.551, "beta": 109.05}, "sites": [["In", "4b", 0, 0.1668, 0], ["Br", "2a", 0.23, 0, 0.255], ["Br", "2a", 0.7609, 0, 0.7503], ["Br", "4b", 0.2525, 0.1705, 0.7513], ["Cl", "4b", 0.2577, 0.3175, 0.2326]], "relaxed_in": "r²SCAN+rVV10", "starting_structure": "a calculated one from the Alexandria database"}, "ground_state": {"method": "r²SCAN+rVV10", "program": "dft", "energy_above_hull_meV_per_atom": 3, "magnetic_order": "none"}, "notes_on_the_results": {"notes": ["The valence band comes within 0.02 eV of its top at Γ too."]}, "run_times": {"this_property": ["r²SCAN+rVV10 single point with band energies, 5 runs (8 atoms, 36 k-points): from 6 s (bands at 77 k-points) to 18 s (bands at 320 k-points) on 16 vCPUs, summing to 68 s.", "r²SCAN+rVV10 single point with band energies (8 atoms, 36 k-points, bands at 1 k-point): 10 s on 4 vCPUs (Intel Xeon).", "BoltzTraP2, band interpolation and Boltzmann transport (8 atoms, 6 bands, 593 irreducible k-points): 7 s on 4 vCPUs (AMD EPYC).", "Together these used 19 vCPU-minutes."]}}